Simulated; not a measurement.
{"formula": "Mg2Ga2Te2S3", "space_group": "P-3m1", "property": "one free layer's structure and bands, and the energy to peel it off the crystal", "method": {"name": "r²SCAN+rVV10, with HSE06 for the gap that is marked so", "program": "dft", "known_error": "In our tests its exfoliation energies lay within the wide scatter of measurements for three crystals and 35% under the one measurement for a fourth, the gaps of 11 monolayers were on average a fifth narrower than tunnelling spectra give on a substrate (which itself narrows them), and the ionisation energies of three dichalcogenides were within 0.15 eV of the usual values on a substrate, so that with the narrow gaps their affinities came out 0.4 to 0.6 eV too large, while wide-gap BN's ionisation energy was 1.5 eV too small. Those tests were all without HSE06."}, "notes": ["The layer's other figures leave out spin–orbit coupling.", "The shortest contact between the crystal's layers is Te–Te.", "The layer was relaxed with about 14 Å of vacuum between its images, keeping its symmetry, and wasn't tested for distortions or unstable vibrations. Its cell is converged to about 0.3% by its stress, with any steps made between relaxations in fixed cells.", "The space group and the ground state are the bulk crystal's, as are the sizes of the errors in the later notes, though their warnings about the method hold for the layer too.", "The remaining notes are on the crystal's structure and ground state.", "The gap in r²SCAN+rVV10 is typically 20 to 30% too narrow, by our tests.", "With spin–orbit coupling a gap in r²SCAN+rVV10 is usually too narrow, so it needn't be nearer the real one than the gap without."], "caution": "Some of these results are doubtful; see the notes after them.", "structure": {"free_layer": {"layer_group_in_its_standard_setting": "p-3m1", "cell": {"a": 3.939, "b": 3.939, "gamma": 120.0}, "columns": ["element", "x", "y", "height_Å"], "atoms": [["Mg", 0.3333, 0.6667, -1.476], ["Mg", 0.6667, 0.3333, 1.476], ["Ga", 0.6667, 0.3333, -4.912], ["Ga", 0.3333, 0.6667, 4.912], ["Te", 0.3333, 0.6667, -6.206], ["Te", 0.6667, 0.3333, 6.206], ["S", 0.6667, 0.3333, -2.722], ["S", 0.0, 0.0, 0.0], ["S", 0.3333, 0.6667, 2.722]], "relaxed_in": "r²SCAN+rVV10"}, "bulk_crystal": {"cell": {"a": 3.939, "c": 16.008}, "sites": [["Mg", "2d", "1/3", "2/3", 0.0922], ["Ga", "2d", "1/3", "2/3", 0.6932], ["Te", "2d", "1/3", "2/3", 0.3878], ["S", "1a", 0, 0, 0], ["S", "2d", "1/3", "2/3", 0.83]], "relaxed_in": "r²SCAN+rVV10", "starting_structure": "a calculated one, made by putting other elements into a structure from the Materials Project or the Crystallography Open Database and relaxing it with the learned potential PET-OMat"}}, "values": {"exfoliation_energy_meV_per_Å2": 16.1, "exfoliation_energy_meV_per_atom": 24, "layer_band_gap_eV": 2.0, "layer_gap_is_direct": false, "layer_least_direct_gap_eV": 2.64, "layer_valence_top_at": "Γ", "layer_conduction_bottom_at": "M", "layer_band_gap_hse06_eV": 2.45, "layer_band_gap_with_spin_orbit_eV": 1.75, "layer_ionisation_energy_eV": 5.28, "layer_electron_affinity_eV": 3.28, "layer_magnetic_order": "none", "layer_thickness_between_outermost_nuclei_Å": 12.41, "layer_strain_when_freed_percent": 0.0, "layer_spacing_in_the_crystal_Å": 16.01, "shortest_contact_between_layers_Å": 4.25}, "ground_state": {"method": "r²SCAN+rVV10", "program": "dft", "energy_above_hull_meV_per_atom": 22, "magnetic_order": "none"}, "notes_on_the_results": {"notes": ["Where the edges lie is less sure than the gap, since other valleys may come close.", "In HSE06, by the DFT code, at the same positions and without spin–orbit coupling, the layer's gap is 2.45 eV, indirect by 0.66 eV. The crystal's gap in HSE06 is 2.05 eV.", "In the DFT code's r²SCAN+rVV10, the layer's gap is 1.75 eV with spin–orbit coupling and 2.00 eV without."]}, "run_times": {"this_property": ["r²SCAN+rVV10 single point, 7 runs (9 atoms): from 7 s to 16 s (both of those: 72 k-points) on 4 vCPUs, summing to 75 s.", "r²SCAN+rVV10 relaxation in a fixed cell (9 atoms, 36 k-points, cell with vacuum, 5 steps): 8 s on 4 vCPUs (AMD EPYC 9R45).", "r²SCAN+rVV10 single point with band energies, 6 runs (9 atoms, 36 k-points, cell with vacuum): from 9 s (bands at 11 k-points) to 17 s (bands at 28 k-points) on 4 vCPUs (AMD EPYC), summing to 80 s.", "HSE06 single point with band energies (9 atoms, 36 k-points, bands at 1 k-point, cell with vacuum): 22 s on 16 vCPUs (AMD EPYC).", "HSE06 single point (9 atoms, 72 k-points): 8 s on 16 vCPUs (AMD EPYC).", "r²SCAN+rVV10+SOC single point with band energies, 2 runs (9 atoms, 25 k-points, cell with vacuum): 7 s (with a search for the band edges over many further k-points) and 8 s (bands at 9 k-points) on 16 vCPUs (AMD EPYC).", "Together these used 23 vCPU-minutes."]}}